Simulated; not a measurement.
{"formula": "LiScBr4", "space_group": "P2/m", "property": "effective masses", "method": {"name": "r²SCAN+rVV10 without spin–orbit coupling or phonons, as the bare bands' conductivity masses, averaged over each edge's carriers at 300 K", "program": "The DFT code and BoltzTraP2 26.3.1", "known_error": "In our tests against HSE06 with spin–orbit coupling, r²SCAN's mean masses were 8% off for the electrons of 12 semiconductors and 13% off for the holes of nine, which were mostly too light."}, "notes": ["The layers lie in the ab plane.", "A carrier's mass is the harmonic mean over directions.", "The distance to the next band is the least at one k-point, among the states within 0.1 eV of the edge.", "Values are capped at 50 mₑ. A heavier mass is only rough, and the interpolation's noise can make it far too light.", "Coordinates of k are in the reciprocal axes of the conventional cell.", "The remaining notes are on the crystal's structure and ground state.", "The gap of a halide in r²SCAN+rVV10 is typically 25 to 35% too narrow, by our tests."], "caution": "Some of these results are doubtful; see the notes after them.", "structure": {"cell": {"a": 6.649, "b": 3.854, "c": 6.211, "beta": 90.72}, "sites": [["Li", "1a", 0, 0, 0], ["Sc", "1e", 0.5, 0.5, 0], ["Br", "2m", 0.3379, 0, 0.7522], ["Br", "2n", 0.1794, 0.5, 0.2357]], "relaxed_in": "r²SCAN+rVV10", "starting_structure": "a calculated one from the Alexandria database"}, "values": {"electron_mass_mₑ": 1.6, "electron_masses_by_direction_mₑ": {"along b": 0.55, "at 3° from [101]": "over 50", "along [10−1]": "over 50"}, "electron_mass_within_layers_mₑ": 1.1, "electron_density_of_states_mass_mₑ": 6.6, "effective_density_of_conduction_states_at_300_K_per_cm3": 4.3e+20, "conduction_bottom_at": "Γ", "distance_to_the_next_conduction_band_eV": 0.82, "hole_mass_mₑ": 1.5, "hole_masses_by_direction_mₑ": {"along b": 0.72, "along c": 1.9, "along a": 8.0}, "hole_mass_within_layers_mₑ": 1.3, "hole_density_of_states_mass_mₑ": 2.9, "effective_density_of_valence_states_at_300_K_per_cm3": 1.2e+20, "valence_top_at": "zone-boundary point k = (0.5, 0, 0)", "distance_to_the_next_valence_band_eV": 0.0}, "ground_state": {"method": "r²SCAN+rVV10", "program": "dft", "energy_above_hull_meV_per_atom": 12, "magnetic_order": "none"}, "notes_on_the_results": {"notes": ["Electrons, whose edge lies at Γ: 0.55 mₑ along b, 120 at 3° from [101] and 210 along [10−1], with a harmonic mean of 1.63. Within the layers the mass runs from 0.55 mₑ along b to 160 along a, with a harmonic mean of 1.09. Their density-of-states mass, with all bands and valleys, is 6.61 mₑ. At the edge's own wavevector, the next band lies 0.96 eV higher. Among the states within 0.1 eV of the edge, that vertical distance falls to about 0.82 eV.", "With spin–orbit coupling the valence top is at Γ, so the holes' masses may differ from these."]}, "run_times": {"this_property": ["r²SCAN+rVV10 single point with band energies (6 atoms, 60 k-points, bands at 95 k-points): 4 s on 4 vCPUs (AMD EPYC).", "r²SCAN+rVV10 single point with band energies, 4 runs (6 atoms, 60 k-points): from 4 s (bands at 255 k-points) to 5 s (bands at 320 k-points) on 16 vCPUs (AMD EPYC), summing to 19 s.", "BoltzTraP2, band interpolation and Boltzmann transport (6 atoms, 6 bands, 608 irreducible k-points): 8 s on 4 vCPUs (Intel Xeon).", "Together these used 5.9 vCPU-minutes."]}}